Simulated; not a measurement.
{"formula": "Cu2CdGeSe2S2", "space_group": "C2", "property": "point defect", "of": {"defect": "In on Cd's site"}, "method": {"name": "HSE06 supercell at one k-point, with the atoms held where r²SCAN left them after a search in PBEsol, and corrected for its size", "program": "VASP 6.6.1, with our DFT code for the band gap and the permittivities, and pydefect 0.10.1 for the correction", "known_error": "Twenty donors' levels were 0.13 eV from measured ones on average, but the eight deeper than 0.1 eV were 0.3 off and the worst 1.2."}, "notes": ["Only the nearest neighbours are listed, so longer bonds may be left out.", "A shallow level's depth isn't the hybrid's own, since the model takes its mass and permittivity from the study in r²SCAN.", "The remaining notes are on the crystal's structure and ground state.", "r²SCAN puts Cu's and Ag's filled d levels too high, so such a compound's gap is typically 0.6 to 1.1 eV too narrow, and can close."], "caution": "Some of these results are doubtful; see the notes after them.", "values": {"host_band_gap_eV": 1.2, "stable_charges": [1, 0], "transition_levels": [{"charges": "+1/0", "above_valence_band_eV": 1.19, "below_conduction_band_eV": 0.01, "kind": "shallow donor"}]}, "structure": {"cell": {"a": 12.092, "b": 5.626, "c": 5.64, "beta": 117.02}, "sites": [["Cu", "4c", 0.2505, 0, 0.2798], ["Cd", "2a", 0, 0.4955, 0], ["Ge", "2b", 0, 0.015, 0.5], ["Se", "4c", 0.1381, 0.7775, 0.8663], ["S", "4c", 0.1313, 0.2344, 0.4021]], "relaxed_in": "r²SCAN", "starting_structure": "a calculated one from the Open Quantum Materials Database"}, "ground_state": {"method": "r²SCAN", "program": "our DFT code", "energy_above_hull_meV_per_atom": 12, "magnetic_order": "none"}, "notes_on_the_results": {"notes": ["Charges from +1 to −1 were calculated, in a supercell of 48 atoms whose images lie 10.4 Å apart. There, at one mean-value k-point, away from Γ, VASP relaxed eleven defect structures with PBEsol, and then, with r²SCAN, the best at each charge that the defect held. A relaxation stops, often at its first step in the second functional, once it is predicted to gain under 4 meV more in the first or 8 meV in the second, and that gain is counted. One that runs out of steps may have up to 50 meV left. The size correction (after Kumagai and Oba) uses a static permittivity of 11.2 to 11.5 by axis, from our DFT code's perturbation theory with r²SCAN. That functional gives this crystal a direct gap of only 0.44 eV, so the permittivity is a rough one, from a coarse k-mesh that avoids the points of high symmetry.", "VASP then ran HSE06 on two of the defect's structures and on the perfect cell, with the atoms held. Those are the states that were stable in r²SCAN or might become so, and the hybrid hasn't tested any other charge. The valence-band top is the perfect cell's highest level, moved by r²SCAN's step from its k-point to the true top, and the gap of 1.2 eV is HSE06's by our DFT code.", "As the Fermi level rises through the gap, the defect's charge goes from +1 to 0. (+1/0) is shallow: no deeper state of its electron was found, and a hydrogen-like model with a calculated band mass of 0.12 free-electron masses binds it by roughly 0.013 eV. No negative state was found to be stable in the gap.", "Counting from the valence-band top, the study from r²SCAN's energies, in the same gap, has (+1/0) shallow, about 0.013 eV from the conduction-band bottom by a hydrogen-like model.", "At a charge of +1, it has 2 S at 2.51 Å and 2 Se at 2.60 Å, where Cd had 2 S at 2.56 Å and 2 Se at 2.65 Å."]}, "run_times": {"this_property": ["Our DFT code, r²SCAN single point (8 atoms, 60 k-points): 11 s on 4 vCPUs (Intel Xeon 6975P-C).", "Our DFT code, HSE06 single point with band energies (8 atoms, 5×5×5 k-mesh, bands at 2 k-points): 2.0 min on 16 vCPUs (AMD EPYC).", "Our DFT code, r²SCAN single point with band energies (8 atoms, 5×5×5 k-mesh, bands at 4 k-points): 14 s on 4 vCPUs (AMD EPYC).", "Our DFT code, r²SCAN DFPT permittivity and Born charges with their ground state (8 atoms, 48 k-points): 1.8 min on 16 vCPUs (AMD EPYC).", "Our DFT code, r²SCAN DFPT Γ-point phonons with their ground state (8 atoms, 48 k-points): 12 min on 16 vCPUs (AMD EPYC).", "pydefect, finite-size charge corrections, 11 runs: 2 to 4 s each on 4 vCPUs, summing to 32 s.", "Its runs, timed or not, include those on the perfect crystal, and the semilocal search for the defect's structures."]}}